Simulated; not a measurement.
{"formula": "RbSnPO4", "space_group": "P2_1/m", "property": "spin–orbit splittings at the band edges", "method": {"name": "r²SCAN with spin–orbit coupling", "program": "dft", "known_error": "In our tests on 11 semiconductors with no atom heavier than tellurium, r²SCAN's split-off energies were typically 5% under the measured ones (in Carrier and Wei, arXiv:cond-mat/0403409), while its gaps are usually too narrow, and its spin splittings have had only one test against measurement (Sakano et al., arXiv:1205.3005)."}, "notes": ["The bands, and so the gap, were made self-consistent with spin–orbit coupling, with no atom moved.", "The crystal has an inversion, which with time reversal keeps every level twofold, so no band's spins are split.", "Coordinates of k are in the reciprocal axes of the conventional cell.", "The remaining notes are on the crystal's structure and ground state.", "The gap in r²SCAN is typically 20 to 30% too narrow, by our tests."], "values": {"r²SCAN_gap_without_the_coupling_eV": 3.87, "r²SCAN_gap_with_the_coupling_eV": 3.85, "valence_top_at": "Γ", "conduction_bottom_at": "near k = (0.5, 0.36, 0)", "valence_spin_splitting_meV": 0, "valence_spin_splitting_coefficient_α_eV_Å": 0, "conduction_spin_splitting_meV": 0, "conduction_spin_splitting_coefficient_α_eV_Å": 0}, "structure": {"cell": {"a": 6.915, "b": 5.461, "c": 7.969, "beta": 114.12}, "sites": [["Rb", "2e", 0.2353, 0.25, 0.0223], ["Sn", "2e", 0.2847, 0.25, 0.5414], ["P", "2e", 0.8011, 0.25, 0.2822], ["O", "2e", 0.9102, 0.25, 0.1524], ["O", "2e", 0.9601, 0.25, 0.4883], ["O", "4f", 0.3429, 0.5193, 0.7488]], "relaxed_in": "r²SCAN", "starting_structure": "a guess, made by putting other elements into another crystal's structure, and relaxing or resizing it with learned potentials"}, "ground_state": {"method": "r²SCAN", "program": "dft", "energy_above_hull_meV_per_atom": 0, "magnetic_order": "none"}, "notes_on_the_results": {"notes": ["Without the coupling, neither edge is a threefold level that lies clear of the other bands, so no split-off energy is given."]}, "run_times": {"this_property": ["r²SCAN+SOC single point with band energies (14 atoms, 36 k-points, with a search for the band edges over many further k-points): 10 s on 16 vCPUs (AMD EPYC)."]}}